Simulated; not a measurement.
{"formula": "FeCm3O6", "space_group": "Cmc2_1", "property": "band gap", "method": {"name": "HSE06, without phonons or spin–orbit coupling, but for the values that name the coupling", "program": "dft", "known_error": "We have no test on such magnets, and in our tests on four magnetic dioxides of actinides HSE06 missed the measured gap by 0.3 eV on average."}, "notes": ["Whether the gap is direct is judged in the zone of the magnetic cell, which is twice as large as the crystal's primitive cell and folds its bands.", "Excitations within a partly filled d shell can absorb light far below this gap.", "That is with the moments along c, and is only an estimate, since a magnet's band edges may be other states in the two methods.", "The remaining notes are on the crystal's structure and ground state.", "Nearly all the compounds of Cm from which the hull is built are copies of like elements' compounds, so a missing competing phase is likelier than usual.", "r²SCAN+U can choose the wrong magnetic order, or give one to a crystal that really has none."], "caution": "The crystal's structure or ground state is in some doubt; see the notes after the results.", "structure": {"cell": {"a": 9.129, "b": 11.439, "c": 5.575}, "sites": [["Fe", "4a", 0, 0.1925, 0], ["Cm", "4a", 0, 0.396, 0.423], ["Cm", "8b", 0.1917, 0.1059, 0.4678], ["O", "4a", 0, 0.0405, 0.1409], ["O", "4a", 0, 0.2164, 0.6656], ["O", "8b", 0.1569, 0.262, 0.1722], ["O", "8b", 0.1598, 0.4857, 0.6966]], "relaxed_in": "r²SCAN+U (U = 2.5 eV on Fe)", "starting_structure": "a guess, made by putting other elements into another crystal's structure, with its cell estimated from like compounds, by learned potentials and a fit to DFT's volumes"}, "values": {"band_gap_eV": 3.7, "gap_type": "direct", "least_direct_gap_eV": 3.7, "band_gap_with_spin_orbit_eV": 3.39, "sizes_of_the_largest_moments_within_atomic_spheres_μB": {"Cm": 6.42, "Fe": 3.76, "O": 0.18}}, "ground_state": {"method": "r²SCAN+U", "program": "dft", "energy_above_hull_meV_per_atom": 1, "band_gap_eV": 2.33, "band_gap_with_spin_orbit_eV": 2.02, "magnetic_order": "antiferromagnetic"}, "notes_on_the_results": {"notes": ["The gap with spin–orbit coupling is HSE06's, less the 0.31 eV that the coupling takes from the gap in r²SCAN+U on this structure.", "The remaining notes are on the crystal's structure and ground state.", "The ground state's band edges weren't searched for again with spin–orbit coupling, so its gap with that may be too wide."]}, "run_times": {"this_property": ["HSE06 single point with band energies (40 atoms, 18 k-points, bands at 6 k-points, spin-polarised): 17 min on 32 vCPUs (Intel Xeon)."]}}